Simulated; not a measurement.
{"formula": "Y3AsO7", "space_group": "Cmcm", "property": "Seebeck coefficient against doping and temperature", "of": {"carriers": "electrons"}, "method": {"name": "Boltzmann equation at a constant relaxation time, on r²SCAN's bands with spin–orbit coupling", "program": "The DFT code and BoltzTraP2 26.3.1", "known_error": "In our only tests with gaps over 1 eV in r²SCAN, on three oxides and TiCoSb, whose gaps reach 2.2 eV, it fell short of all 14 measured coefficients, typically by a third."}, "notes": ["BoltzTraP2 interpolated the bands from 95 k-points that symmetry leaves distinct, and misses further points near the edges by about 1 meV.", "Each mass is that of one parabolic band with as many electrons and the same conductivity or Seebeck coefficient.", "The values without an axis are for grains of all orientations side by side.", "While one sign of carrier conducts, the coefficient depends on how the relaxation time changes with energy, and not on its length. The second set of values has scattering in proportion to the density of states, which in doped crystals missed measurements by more, nearly always falling short, and sometimes had the wrong sign.", "The highest power factor is sought among the dopings of 10¹⁷ to 10²¹ per cm³ that give the coefficient the carriers' own sign, and leave the Fermi level within 0.5 eV of the gap.", "Doping only moves the Fermi level in the static crystal's bands, which is crude at 10²¹ per cm³. Phonon drag and polarons are left out, and whether the crystal can be so doped or so heated isn't calculated.", "The remaining notes are on the crystal's structure and ground state.", "The gap in r²SCAN is typically 20 to 30% too narrow, by our tests."], "values": {"net_doping_per_cm3": [1e+18, 1e+19, 1e+20, 1e+21], "seebeck_coefficient_microvolt_per_K": {"300 K": [-452, -259, -97, -28], "600 K": [-545, -349, -166, -52], "900 K": [-602, -404, -215, -73]}, "seebeck_coefficient_with_scattering_by_density_of_states_microvolt_per_K": {"300 K": [-399, -209, -63, -12], "600 K": [-490, -294, -117, -20], "900 K": [-543, -346, -159, -27]}, "seebeck_coefficient_by_axis_microvolt_per_K": {"a": {"300 K": [-453, -259, -97, -25], "600 K": [-545, -349, -166, -48], "900 K": [-600, -403, -213, -66]}, "b": {"300 K": [-453, -259, -97, -25], "600 K": [-546, -349, -166, -47], "900 K": [-601, -404, -214, -66]}, "c": {"300 K": [-451, -258, -97, -35], "600 K": [-545, -348, -166, -63], "900 K": [-604, -407, -218, -88]}}, "conductivity_over_relaxation_time_1e18_per_ohm_m_s": {"300 K": [0.037, 0.37, 3.5, 26], "600 K": [0.035, 0.35, 3.3, 26], "900 K": [0.032, 0.32, 3.1, 25]}, "conductivity_over_relaxation_time_by_axis_1e18_per_ohm_m_s": {"a": {"300 K": [0.039, 0.39, 3.7, 27], "600 K": [0.037, 0.37, 3.5, 27], "900 K": [0.034, 0.34, 3.3, 25]}, "b": {"300 K": [0.038, 0.38, 3.6, 27], "600 K": [0.036, 0.35, 3.4, 26], "900 K": [0.033, 0.33, 3.2, 25]}, "c": {"300 K": [0.034, 0.34, 3.2, 24], "600 K": [0.031, 0.31, 3.0, 25], "900 K": [0.029, 0.29, 2.8, 24]}}, "fermi_level_above_the_conduction_band_bottom_eV": {"300 K": [-0.07, -0.01, 0.1, 0.41], "600 K": [-0.2, -0.08, 0.07, 0.4], "900 K": [-0.35, -0.17, 0.03, 0.38]}, "conductivity_mass_in_electron_masses": {"300 K": [0.76, 0.76, 0.81, 1.1], "600 K": [0.81, 0.82, 0.85, 1.1], "900 K": [0.87, 0.88, 0.9, 1.1]}, "seebeck_mass_in_electron_masses": {"300 K": [0.73, 0.73, 0.75, 0.93], "600 K": [0.75, 0.75, 0.76, 0.88], "900 K": [0.77, 0.77, 0.78, 0.84]}, "highest_power_factor_over_relaxation_time_1e10_W_per_m_K2_s": {"300 K": 3.4, "600 K": 9.3, "900 K": 17}, "doping_at_that_power_factor_per_cm3": {"300 K": 6e+19, "600 K": 2e+20, "900 K": 3e+20}, "seebeck_coefficient_at_that_power_factor_microvolt_per_K": {"300 K": -131, "600 K": -135, "900 K": -137}, "gap_of_these_bands_eV": 3.51}, "structure": {"cell": {"a": 7.271, "b": 10.278, "c": 7.287}, "sites": [["Y", "4a", 0, 0, 0], ["Y", "8g", 0.2334, 0.2683, 0.25], ["As", "4b", 0, 0.5, 0], ["O", "4c", 0, 0.1363, 0.25], ["O", "4c", 0, 0.4428, 0.25], ["O", "4c", 0, 0.8704, 0.25], ["O", "16h", 0.183, 0.3795, 0.5289]], "relaxed_in": "r²SCAN", "starting_structure": "a guess, made by putting other elements into another crystal's structure, and relaxing or resizing it with learned potentials"}, "ground_state": {"method": "r²SCAN", "program": "dft", "energy_above_hull_meV_per_atom": 33, "magnetic_order": "none"}, "notes_on_the_results": {"notes": ["The bands have a gap of 3.51 eV, against a gap of 3.50 eV without spin–orbit coupling.", "Within 0.3 eV of their bottom, the conduction bands have minima at Γ (one valley)."]}, "run_times": {"this_property": ["r²SCAN+SOC single point with band energies, 3 runs (22 atoms, 48 k-points): from 24 s (bands at 32 k-points) to 65 s (bands at 95 k-points) on 16 vCPUs (Intel Xeon), summing to 1.9 min.", "BoltzTraP2, band interpolation and Boltzmann transport (22 atoms, 13 bands, 95 irreducible k-points): 3 s on 4 vCPUs (AMD EPYC).", "BoltzTraP2, band interpolation and search for valleys (22 atoms, 13 bands, 95 irreducible k-points): 1 s on 4 vCPUs (AMD EPYC).", "Together these used 31 vCPU-minutes."]}}